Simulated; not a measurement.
{"formula": "Bi3RhO7", "space_group": "C222_1", "property": "Bader charges", "method": {"name": "r²SCAN, with Bader's analysis of the density", "program": "our DFT code", "known_error": "In our tests on over 100 crystals, our DFT code's and VASP's mean charges of an element differed by 0.01 e in the median, and by about 0.3 e at most, in perchlorates, where our DFT code's match a calculation with all the electrons."}, "notes": ["Sites are numbered by element in the order of the structure's list, and are given only where an element's atoms differ by 0.05 e or more.", "A Bader charge is not an oxidation state: in a salt it's usually smaller, and in an alloy it also counts how the atoms share the space.", "Our own script averages the atoms' charges, and gives any maximum of the density on a bond between two like atoms of a non-metal or metalloid to those atoms.", "Electrons between the atoms, as in an electride, count as an atom's unless the density has a maximum there.", "The values leave out spin–orbit coupling."], "values": {"mean_charges_e": {"Bi": 2.06, "Rh": 1.63, "O": -1.12}, "charges_of_unlike_sites_e": {"Bi1": 1.95, "Bi2": 2.12, "O1": -1.25, "O2": -0.98, "O3": -1.24, "O4": -1.07, "O5": -1.1}, "mean_basin_volumes_Å3": {"Bi": 16.6, "Rh": 11.4, "O": 12.9}}, "structure": {"cell": {"a": 7.725, "b": 10.521, "c": 7.452}, "sites": [["Bi", "4a", 0.0268, 0, 0], ["Bi", "8c", 0.233, 0.2676, 0.7556], ["Rh", "4a", 0.4998, 0, 0], ["O", "4b", 0, 0.14, 0.25], ["O", "4b", 0, 0.5638, 0.25], ["O", "4b", 0, 0.8578, 0.25], ["O", "8c", 0.1876, 0.3721, 0.0326], ["O", "8c", 0.1991, 0.3775, 0.4696]], "relaxed_in": "r²SCAN", "starting_structure": "a calculated one from the Alexandria database"}, "ground_state": {"method": "r²SCAN", "program": "our DFT code", "energy_above_hull_meV_per_atom": 44, "magnetic_order": "none"}, "run_times": {"this_property": ["Our DFT code, r²SCAN single point with Bader charges (22 atoms, 300 k-points): 37 s on 16 vCPUs (AMD EPYC)."]}}